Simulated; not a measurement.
{"series": "Ions by the loss of OMe from GaClₙ(OMe), in the gas", "what_changes": "the number of Cl ligands, n", "about": "These values are gathered from the members' own records, and the series may have further members that aren't given here. A pair of members is compared in the methods that have both. The methods disagree on it if two put it in opposite orders, each by more than any stated margin, and it's otherwise too close to tell if one is within that margin. Signs are counted likewise. A percentage is null where the mean size is within the margin. Agreement between methods doesn't show that they're right.", "quantities": [{"quantity": "the threshold at 0 K of dissociative attachment, with the electron on what is lost, in eV", "methods_and_checks": ["A threshold is the least energy that an electron has to bring for the parts at rest, with no barrier or resonance calculated, and a negative one means that the step gives out energy. Single points in PySCF, in a triple-zeta basis with diffuse functions (quadruple zeta for CCSD(T)), on ωB97X-D3(BJ) structures, with a shared spin–orbit shift and, unless the value is vertical, zero-point energy. A member may never have been made. Each ion has the lowest form that any start reached. Other isomers weren't searched for, and may lie lower. Thresholds of attachment aren't checked against measurements."], "members": [{"member": "e⁻ + Ga(OMe) → Ga + OCH3⁻", "ωB97M-V": 2.55, "PBE0-D3(BJ)": 2.52, "r²SCAN-D4": 2.56, "B2GP-PLYP-D3(BJ)": 2.65, "CCSD(T)": 2.6}, {"member": "e⁻ + GaCl(OMe) → GaCl + OCH3⁻", "ωB97M-V": -0.12, "PBE0-D3(BJ)": 0.01, "r²SCAN-D4": 0.12, "B2GP-PLYP-D3(BJ)": 0.03, "CCSD(T)": -0.04}, {"member": "e⁻ + GaCl2(OMe) → GaCl2 + OCH3⁻", "ωB97M-V": 2.11, "PBE0-D3(BJ)": 2.04, "r²SCAN-D4": 2.01, "B2GP-PLYP-D3(BJ)": 2.2, "CCSD(T)": 2.27}], "agreement": {"margin": 0.05, "all methods": {"on_each_member's_sign": {"agree": 2, "disagree": 1}, "on_each_pair's_order": {"agree": 3, "disagree": 0}}, "PBE0-D3(BJ) against ωB97M-V": {"on_each_member's_sign": {"agree": 2, "disagree": 0, "too_close_to_tell": 1}, "on_each_pair's_order": {"agree": 3, "disagree": 0}, "mean_difference": 0.01, "mean_absolute_difference_as_percent_of_the_mean_size": 4.8, "mean_absolute_difference_in_changes_between_members_as_percent_of_their_mean_size": 7.5}, "r²SCAN-D4 against ωB97M-V": {"on_each_member's_sign": {"agree": 2, "disagree": 1}, "on_each_pair's_order": {"agree": 3, "disagree": 0}, "mean_difference": 0.05, "mean_absolute_difference_as_percent_of_the_mean_size": 7.3, "mean_absolute_difference_in_changes_between_members_as_percent_of_their_mean_size": 12.7}, "B2GP-PLYP-D3(BJ) against ωB97M-V": {"on_each_member's_sign": {"agree": 2, "disagree": 0, "too_close_to_tell": 1}, "on_each_pair's_order": {"agree": 3, "disagree": 0}, "mean_difference": 0.113, "mean_absolute_difference_as_percent_of_the_mean_size": 7.1, "mean_absolute_difference_in_changes_between_members_as_percent_of_their_mean_size": 2.2}, "CCSD(T) against ωB97M-V": {"on_each_member's_sign": {"agree": 2, "disagree": 0, "too_close_to_tell": 1}, "on_each_pair's_order": {"agree": 3, "disagree": 0}, "mean_difference": 0.0967, "mean_absolute_difference_as_percent_of_the_mean_size": 6.1, "mean_absolute_difference_in_changes_between_members_as_percent_of_their_mean_size": 4.1}}}, {"quantity": "the threshold at 0 K of dissociative ionisation, in eV", "methods_and_checks": ["A threshold is the least energy that an electron has to bring for the parts at rest, with no barrier or resonance calculated, and a negative one means that the step gives out energy. Single points in PySCF, in a triple-zeta basis with diffuse functions (quadruple zeta for CCSD(T)), on ωB97X-D3(BJ) structures, with a shared spin–orbit shift and, unless the value is vertical, zero-point energy. A member may never have been made. Each ion has the lowest form that any start reached. Other isomers weren't searched for, and may lie lower. The check that follows covers only the members that are marked as within it. On 16 measured thresholds of dissociative ionisation (of halomethanes, three hydrides and three carbonyls), ωB97M-V is off by a mean of 0.25 eV (2.1%), which passes the limit of 3% that was set beforehand, as do its trends."], "members": [{"member": "e⁻ + Ga(OMe) → Ga⁺ + OCH3 + 2 e⁻", "ωB97M-V": 9.93, "PBE0-D3(BJ)": 9.93, "r²SCAN-D4": 10.11, "B2GP-PLYP-D3(BJ)": 10.1, "CCSD(T)": 10.12}, {"member": "e⁻ + GaCl(OMe) → GaCl⁺ + OCH3 + 2 e⁻", "ωB97M-V": 11.26, "PBE0-D3(BJ)": 11.2, "r²SCAN-D4": 11.34, "B2GP-PLYP-D3(BJ)": 11.37, "CCSD(T)": 11.44}, {"member": "e⁻ + GaCl2(OMe) → GaCl2⁺ + OCH3 + 2 e⁻", "ωB97M-V": 11.7, "PBE0-D3(BJ)": 11.59, "r²SCAN-D4": 11.67, "B2GP-PLYP-D3(BJ)": 11.81, "CCSD(T)": 11.93}], "agreement": {"margin": 0.05, "all methods": {"on_each_member's_sign": {"agree": 3, "disagree": 0}, "on_each_pair's_order": {"agree": 3, "disagree": 0}}, "PBE0-D3(BJ) against ωB97M-V": {"on_each_member's_sign": {"agree": 3, "disagree": 0}, "on_each_pair's_order": {"agree": 3, "disagree": 0}, "mean_difference": -0.0567, "mean_absolute_difference_as_percent_of_the_mean_size": 0.5, "mean_absolute_difference_in_changes_between_members_as_percent_of_their_mean_size": 6.2}, "r²SCAN-D4 against ωB97M-V": {"on_each_member's_sign": {"agree": 3, "disagree": 0}, "on_each_pair's_order": {"agree": 3, "disagree": 0}, "mean_difference": 0.0767, "mean_absolute_difference_as_percent_of_the_mean_size": 0.9, "mean_absolute_difference_in_changes_between_members_as_percent_of_their_mean_size": 11.9}, "B2GP-PLYP-D3(BJ) against ωB97M-V": {"on_each_member's_sign": {"agree": 3, "disagree": 0}, "on_each_pair's_order": {"agree": 3, "disagree": 0}, "mean_difference": 0.13, "mean_absolute_difference_as_percent_of_the_mean_size": 1.2, "mean_absolute_difference_in_changes_between_members_as_percent_of_their_mean_size": 3.4}, "CCSD(T) against ωB97M-V": {"on_each_member's_sign": {"agree": 3, "disagree": 0}, "on_each_pair's_order": {"agree": 3, "disagree": 0}, "mean_difference": 0.2, "mean_absolute_difference_as_percent_of_the_mean_size": 1.8, "mean_absolute_difference_in_changes_between_members_as_percent_of_their_mean_size": 2.8}}}, {"quantity": "the threshold at 0 K of dissociative attachment, with the electron on what remains, in eV", "methods_and_checks": ["A threshold is the least energy that an electron has to bring for the parts at rest, with no barrier or resonance calculated, and a negative one means that the step gives out energy. Single points in PySCF, in a triple-zeta basis with diffuse functions (quadruple zeta for CCSD(T)), on ωB97X-D3(BJ) structures, with a shared spin–orbit shift and, unless the value is vertical, zero-point energy. A member may never have been made. Each ion has the lowest form that any start reached. Other isomers weren't searched for, and may lie lower. Thresholds of attachment aren't checked against measurements."], "members": [{"member": "e⁻ + Ga(OMe) → Ga⁻ + OCH3", "note": "One determinant may give only part of the spin–orbit lowering of the free Ga⁻, so thresholds that produce it may be too high.", "ωB97M-V": 3.84, "PBE0-D3(BJ)": 3.56, "r²SCAN-D4": 3.53, "B2GP-PLYP-D3(BJ)": 3.98, "CCSD(T)": 3.89}, {"member": "e⁻ + GaCl(OMe) → GaCl⁻ + OCH3", "ωB97M-V": 1.18, "PBE0-D3(BJ)": 1.12, "r²SCAN-D4": 1.18, "B2GP-PLYP-D3(BJ)": 1.36, "CCSD(T)": 1.32}, {"member": "e⁻ + GaCl2(OMe) → GaCl2⁻ + OCH3", "ωB97M-V": 0.46, "PBE0-D3(BJ)": 0.43, "r²SCAN-D4": 0.46, "B2GP-PLYP-D3(BJ)": 0.67, "CCSD(T)": 0.71}], "agreement": {"margin": 0.05, "all methods": {"on_each_member's_sign": {"agree": 3, "disagree": 0}, "on_each_pair's_order": {"agree": 3, "disagree": 0}}, "PBE0-D3(BJ) against ωB97M-V": {"on_each_member's_sign": {"agree": 3, "disagree": 0}, "on_each_pair's_order": {"agree": 3, "disagree": 0}, "mean_difference": -0.123, "mean_absolute_difference_as_percent_of_the_mean_size": 6.8, "mean_absolute_difference_in_changes_between_members_as_percent_of_their_mean_size": 7.4}, "r²SCAN-D4 against ωB97M-V": {"on_each_member's_sign": {"agree": 3, "disagree": 0}, "on_each_pair's_order": {"agree": 3, "disagree": 0}, "mean_difference": -0.103, "mean_absolute_difference_as_percent_of_the_mean_size": 5.7, "mean_absolute_difference_in_changes_between_members_as_percent_of_their_mean_size": 9.2}, "B2GP-PLYP-D3(BJ) against ωB97M-V": {"on_each_member's_sign": {"agree": 3, "disagree": 0}, "on_each_pair's_order": {"agree": 3, "disagree": 0}, "mean_difference": 0.177, "mean_absolute_difference_as_percent_of_the_mean_size": 9.7, "mean_absolute_difference_in_changes_between_members_as_percent_of_their_mean_size": 2.1}, "CCSD(T) against ωB97M-V": {"on_each_member's_sign": {"agree": 3, "disagree": 0}, "on_each_pair's_order": {"agree": 3, "disagree": 0}, "mean_difference": 0.147, "mean_absolute_difference_as_percent_of_the_mean_size": 8.0, "mean_absolute_difference_in_changes_between_members_as_percent_of_their_mean_size": 5.9}}}]}